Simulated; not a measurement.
{"formula": "VMo4", "space_group": "C2/m", "property": "electric field gradients and quadrupole couplings", "method": {"name": "r²SCAN", "program": "dft", "known_error": "In our tests on 74 crystals, 83 quadrupole couplings of various elements lay typically 10% from the measured ones, and within 25% four times in five, though small ones can be far off."}, "notes": ["The gradients are for atoms at rest. Vzz is the tensor's principal value of largest size. A coupling is the size of eQVzz/h, for the isotope's tabulated quadrupole moment Q (Stone, IAEA, INDC(NDS)-0833, 2021). A site's number counts its element's sites in the structure's order."], "caution": "Some of these results are doubtful; see the notes after them.", "values": {"sites": {"V": {"Vzz_1e21_V_per_m2": -0.41, "asymmetry": 0.33, "Vzz_axis": "at 28° to its shortest bond (to Mo)", "isotope": "51V", "quadrupole_coupling_size_MHz": 0.511, "highest_NQR_line_MHz": 0.108}, "Mo1": {"Vzz_1e21_V_per_m2": null}, "Mo2": {"Vzz_1e21_V_per_m2": null}}}, "structure": {"cell": {"a": 12.814, "b": 4.403, "c": 2.712, "beta": 98.02}, "sites": [["V", "2a", 0, 0, 0], ["Mo", "4i", 0.1979, 0, 0.7973], ["Mo", "4i", 0.4015, 0, 0.5993]], "relaxed_in": "r²SCAN", "starting_structure": "a calculated one from the Alexandria database"}, "ground_state": {"method": "r²SCAN", "program": "dft", "energy_above_hull_meV_per_atom": 11, "magnetic_order": "none"}, "notes_on_the_results": {"notes": ["In 10²¹ V/m², Vzz comes out as −0.38 (asymmetry 0.13) at Mo1 and −0.37 (asymmetry 0.86) at Mo2. That isn't given as a value, since it changes much with the k-points.", "At V, a coarser mesh of k-points changes the gradient by 13%.", "By Löwdin's projections, V's d orbitals hold 3.87 electrons, and dxy + dx²−y² − (dxz + dyz)/2 − dz² is 0.00, with z along the axis of Vzz. These counts move charge from anions to cations, so they compare only between sites with like neighbours, and to about 0.03 electron. A positive imbalance makes Vzz more positive, but uneven p orbitals, which aren't counted, often outweigh it.", "Where the asymmetry is near 1, Vzz's sign and axis say little.", "The remaining notes are on the crystal's structure and ground state.", "Another structure of this formula, one built by analogy with a form of TiMo₄, in space group R-3m, lies 10 meV per atom below the crystal."]}, "run_times": {"this_property": ["r²SCAN single point with electric field gradients, 2 runs (5 atoms): 10 s (2,432 k-points) and 20 s (5,760 k-points) on 16 vCPUs (AMD EPYC).", "r²SCAN single point (5 atoms, 1,152 k-points): 19 s on 4 vCPUs (AMD EPYC).", "Together these used 9.3 vCPU-minutes."]}}